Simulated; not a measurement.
{"formula": "Bi3In5O12", "space_group": "Ia-3d", "property": "band gap under pressure", "method": {"name": "r²SCAN, from cells of slightly less and more volume with the shape and atoms relaxed, at 0 K", "program": "dft", "known_error": "In our tests of r²SCAN on nine mostly stiff crystals without moments, the gap's dE/d ln V was on average 1.0 eV from the measured one and its dE/dP 7 meV per GPa, though a soft crystal's error per GPa can be many times that."}, "notes": ["The slopes leave out spin–orbit coupling, which can change them.", "The remaining notes are on the crystal's structure and ground state.", "With spin–orbit coupling a gap in r²SCAN is usually too narrow, so it needn't be nearer the real one than the gap without."], "caution": "Some of these results are doubtful; see the notes after them.", "structure": {"cell": {"a": 13.242}, "sites": [["Bi", "24c", 0.125, 0, 0.25], ["In", "16a", 0, 0, 0], ["In", "24d", 0.375, 0, 0.25], ["O", "96h", 0.0239, 0.0609, 0.6504]], "relaxed_in": "r²SCAN", "starting_structure": "a calculated one from the Alexandria database"}, "values": {"gap_slope_with_pressure_meV_per_GPa": 10.2, "gap_slope_with_log_volume_eV": -1.35, "least_direct_gap_slope_with_log_volume_eV": -1.21, "hydrostatic_bulk_modulus_GPa": 133}, "ground_state": {"method": "r²SCAN", "program": "dft", "energy_above_hull_meV_per_atom": 118, "band_gap_eV": 2.87, "band_gap_with_spin_orbit_eV": 2.55, "magnetic_order": "none"}, "notes_on_the_results": {"notes": ["With 2% less and more volume (steps of 0.02 in ln V), and the shape and atoms relaxed, the pressure changes by +2.80 and −2.52 GPa, which is a bulk modulus of 133 GPa.", "The r²SCAN gap changes by +25 meV when squeezed and by −29 meV when stretched, so dE/d ln V is −1.35 eV and dE/dP is 10.2 meV per GPa.", "The least direct gap changes by +22 meV when squeezed and by −26 meV when stretched, so its dE/d ln V is −1.21 eV and its dE/dP is 9.1 meV per GPa.", "Its elastic constants didn't settle whether the structure is mechanically stable, and these results are for it with its symmetry kept.", "The remaining notes are on the crystal's structure and ground state.", "The ground state's band edges weren't searched for again with spin–orbit coupling, so its gap with that may be too wide.", "Without spin–orbit coupling, a wide gap in r²SCAN of an oxide of Bi is typically within about 10% of the measured edge of absorption."]}, "run_times": {"this_property": ["r²SCAN relaxation in a fixed cell, 3 runs (80 atoms, 32 k-points): from 42 s to 58 s (both of those: 4 steps) on 16 vCPUs (Intel Xeon), summing to 2.4 min.", "r²SCAN single point with band energies, 5 runs (80 atoms, 2×2×2 k-mesh, bands at 18 k-points): 17 to 69 s each on 16 vCPUs, summing to 3.6 min.", "Together these used 96 vCPU-minutes."]}}